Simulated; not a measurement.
{"formula": "InNb3O9", "space_group": "P2_1", "property": "large polarons", "method": {"name": "r²SCAN, by Fröhlich's model and Feynman's solution of it, from the band masses, the Born charges and the vibrations at Γ", "program": "dft", "known_error": "In our tests on six simple semiconductors and halides, the electrons' coupling lay within 20% of the value that follows from measurements in five (listed by Devreese, arXiv:cond-mat/0004497) and was half of it in CuCl (whose measured phonon we took from memory), and holes, edges of d or f bands and compounds of Pb, Bi or Po weren't tested."}, "notes": ["Spin–orbit coupling is left out. Where an edge is made of the levels of In, other than s levels, it can change that carrier's mass severalfold, and the other values change with the mass.", "Masses are in electron masses, at the polar phonons' energy from each band edge, and α is the Fröhlich coupling. The model leaves out short-range forces, which can trap a carrier whatever its α.", "Here k is in the reciprocal vectors of the cell that is given.", "The remaining notes are on the crystal's structure and ground state.", "In a wide-gap oxide of Ti, V, Nb, Ta, Mo or W, the gap in r²SCAN is typically 0 to 15% below the measured edge of absorption, by our tests."], "structure": {"cell": {"a": 5.095, "b": 7.496, "c": 8.265, "beta": 91.67}, "sites": [["In", "2a", 0.0255, 0, 0.4447], ["Nb", "2a", 0.0096, 0.1989, 0], ["Nb", "2a", 0.4703, 0.7595, 0.6941], ["Nb", "2a", 0.482, 0.243, 0.7011], ["O", "2a", 0.1183, 0.9743, 0.9759], ["O", "2a", 0.1535, 0.6569, 0.7815], ["O", "2a", 0.1513, 0.2956, 0.7919], ["O", "2a", 0.248, 0.2903, 0.4734], ["O", "2a", 0.2661, 0.6808, 0.4715], ["O", "2a", 0.3224, 0.2919, 0.1246], ["O", "2a", 0.3306, 0.6679, 0.1184], ["O", "2a", 0.3201, 0.988, 0.6512], ["O", "2a", 0.3877, 0.9856, 0.3156]], "relaxed_in": "r²SCAN", "starting_structure": "a calculated one from the Alexandria database"}, "values": {"electron_frohlich_coupling": 2.55, "electron_polaron_binding_meV": 195, "electron_polaron_mass_m_e": 2.2, "hole_frohlich_coupling": null, "hole_polaron_binding_meV": null, "hole_polaron_mass_m_e": null, "mean_longitudinal_polar_phonon_meV": 74}, "ground_state": {"method": "r²SCAN", "program": "dft", "energy_above_hull_meV_per_atom": 58, "magnetic_order": "none"}, "notes_on_the_results": {"notes": ["ε∞ is 5.41 and ε₀ is 48.7, and 1/ε∞ − 1/ε₀, as a mean over directions, is 0.164. The longitudinal polar modes that screen most lie between 35 and 112 meV. One mean stands for them only roughly.", "Electrons, at the zone-boundary point k = (0.5, 0, −0.5): the conductivity mass is 1.2, and α uses ⟨√m⟩² = 1.2. Summed over the polar modes, α is 2.55, and with a mean phonon of 74 meV the length √(ħ/2mω) is 6.5 Å. The polaron is bound by 195 meV, and its mass is 2.2. By direction and band, the masses run from about 0.74 to 2.3 or more, so one mass stands for them only roughly.", "Holes, at a point near k = (0.01, 0.36, −0.49): the conductivity mass is 7.8, and α uses ⟨√m⟩² = 9.0. Summed over the polar modes, α is 6.93, and with a mean phonon of 74 meV the length √(ħ/2mω) is 2.4 Å. The polaron is bound by 594 meV, and its mass is 130. With the band's anisotropy, the coupling adds to the polaron's mass, to first order, as α = 7.70 would in a round band. By direction and band, the masses run from about 4.0 to 24 or more, so one mass stands for them only roughly. The polaron's binding and mass are unsure, since so strongly coupled a carrier may well trap itself and hop, which a large polaron's model doesn't describe. Many carriers would lie further from the edge than the band was followed, so the conductivity mass and the polaron's mass are rough. None of these numbers for the holes counts as a value, since in some directions their band turns back short of the energy at which its mass is fitted, so that the fitted masses jump from one direction to the next, and since in r²SCAN another valley at a point near k = (0.02, 0, 0.02), or a flat stretch of the band, lies within 0.05 eV of their edge, and the model leaves that out.", "Each band within 0.12 eV of an edge is calculated out to 0.4 Å⁻¹ from it, and interpolated smoothly between the calculated directions. The conductivity mass is from the carriers' mean squared speed in those bands, by Boltzmann's weights. Their kT is set to two fifths of the phonons' energy, so that a parabolic band's current would be carried at that energy.", "For the coupling and the range of masses, a band is taken as a parabola in each direction, which understates α and the polaron's mass where it flattens further out. Where it doesn't reach the phonons' energy, the parabola is fitted where it comes nearest to that, and is rough. In the coupling, a split-off band counts by its Boltzmann factor at 300 K, or is left out if it's over 0.04 eV away and flat in some direction. A polaron's mass is the conductivity mass times the factor that Feynman's whole solution gives for the ellipsoid that best fits its band."]}, "run_times": {"this_property": ["r²SCAN DFPT Γ-point phonons, permittivity and Born charges with their ground state (26 atoms, 36 k-points, further k-points of its own for the field's response): 7 s on one H100 GPU.", "r²SCAN single point with band energies, 4 runs (26 atoms, 36 k-points): from 14 s (bands at 32 k-points) to 64 s (bands at 393 k-points) on 16 vCPUs (AMD EPYC), summing to 2.0 min.", "r²SCAN single point with band energies, 3 runs (26 atoms, 36 k-points): from 34 s (bands at 1 k-point) to 47 s (bands at 6 k-points) on 4 vCPUs (Intel Xeon), summing to 2.0 min.", "Together these used 40 vCPU-minutes and 7 s of an H100."]}}